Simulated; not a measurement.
{"formula": "K5Np3O12", "space_group": "P-62m", "property": "magnetic ground state among collinear orders", "method": {"name": "r²SCAN+U (U = 1 eV on Np)", "program": "dft", "known_error": "Our tests don't give its error for the magnetic order of a compound of Np or Pu, and it can choose the wrong order, or give one to a crystal that really has none."}, "notes": ["The moments are spins alone, and a site's is that within a sphere whose radius is about 0.4 of its atom's shortest bond.", "A label such as O3 counts that element's sites, in the structure's order.", "The values with spin–orbit coupling rest on a further run, with no atom moved and the spins started along c. All the others leave it out. A small change in an actinide's spin doesn't show that the coupling matters little.", "The moments on neptunium are the spins alone, without the orbital moment, which opposes the spin and is usually as large or larger. The real moments on neptunium, and their order, may be quite different, or they may vanish."], "caution": "Some of these results are doubtful; see the notes after them.", "values": {"magnetic_order": "antiferromagnetic", "kind_of_order_is_decided_in_this_method": false, "net_moment_μB_per_formula_unit": 0.0, "site_moments_μB": {"Np": [0.67, -0.67], "O3": [0.03, -0.03]}, "with_spin_orbit": {"sizes_of_spin_moments_μB": {"Np": 0.6}}, "without_it_on_the_same_k_points": {"sizes_of_spin_moments_μB": {"Np": 0.67}}, "list_of_orders": [{"order": "the ground state's order (spins opposed in all of the Np–Np pairs at 3.50 Å, none at 6.10 Å and none at 6.26 Å)", "energy_meV_per_magnetic_atom": -1.7}, {"order": "spins opposed in all of the Np–Np pairs at 3.50 Å, 2/3 at 6.10 Å and 2/3 at 6.26 Å", "energy_meV_per_magnetic_atom": -1.0}, {"order": "spins opposed in all of the Np–Np pairs at 3.50 Å, 2/3 at 6.10 Å and none at 6.26 Å", "energy_meV_per_magnetic_atom": -0.9}, {"order": "parallel spins", "energy_meV_per_magnetic_atom": 0}]}, "structure": {"cell": {"a": 10.66, "c": 3.491}, "sites": [["K", "2c", "1/3", "2/3", 0], ["K", "3f", 0.2855, 0, 0], ["Np", "3g", 0.6605, 0, 0.5], ["O", "3f", 0.5392, 0, 0], ["O", "3f", 0.7809, 0, 0], ["O", "6k", 0.2019, 0.7661, 0.5]], "relaxed_in": "r²SCAN+U (U = 1 eV on Np)", "starting_structure": "a calculated one from the Alexandria database"}, "ground_state": {"method": "r²SCAN+U", "program": "dft", "energy_above_hull_meV_per_atom": 52}, "notes_on_the_results": {"notes": ["By their coarse meshes of k-points, the list's energies can be several meV off.", "The magnetic order is undecided, since the lowest states are too close to rank with confidence. One of them has a net moment of 2.0 μB per formula unit, and the values are for another. Spins are opposed in all of the Np–Np pairs at 3.49 Å. The spins form alternating (001) layers, 3.5 Å apart.", "This is the lowest state found from eight collinear starts. The list's distances and energies, per Np, are from rougher runs with fewer k-points, on the structure relaxed from parallel spins. With the two compared states relaxed and with the full k-points, this state lies 1.9 meV per Np below parallel spins. The list leaves out further states, from +0.8 up.", "The electrons with a U may settle in several states, and this is the lowest that a search found in this cell.", "The crystal comes out as a metal with its U, which suits insulators: a U favours moments, and an order of charges or orbitals that would open a gap can be missed."]}}